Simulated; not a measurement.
{"formula": "CaPd5In7", "space_group": "Imm2", "property": "electric field gradients and quadrupole couplings", "method": {"name": "r²SCAN", "program": "our DFT code", "known_error": "In our tests on 74 crystals, 83 quadrupole couplings of various elements lay typically 10% from the measured ones, and within 25% four times in five, though small ones can be far off."}, "notes": ["The gradients are for atoms at rest. Vzz is the tensor's principal value of largest size. A coupling is the size of eQVzz/h, for the isotope's tabulated quadrupole moment Q (Stone, IAEA, INDC(NDS)-0833, 2021). A site's number counts its element's sites in the structure's order.", "Spin–orbit coupling is left out, which can move the gradients at and beside In. In our tests it moved some heavy elements' by next to nothing, and Bi's in Bi₂Se₃ by over half."], "caution": "Some of these results are doubtful; see the notes after them.", "structure": {"cell": {"a": 5.738, "b": 9.657, "c": 9.329}, "sites": [["Ca", "2a", 0, 0, 0], ["Pd", "2b", 0, 0.5, 0.2574], ["Pd", "8e", 0.2471, 0.2623, 0.7386], ["In", "2a", 0, 0, 0.3502], ["In", "2a", 0, 0, 0.6637], ["In", "2b", 0, 0.5, 0.7266], ["In", "4d", 0, 0.3069, 0.4766], ["In", "4d", 0, 0.3391, 0.0078]], "relaxed_in": "r²SCAN", "starting_structure": "a calculated one from the Alexandria database"}, "values": {"sites": {"Ca": {"Vzz_1e21_V_per_m2": 0.75, "asymmetry": 0.72, "isotope": "43Ca", "quadrupole_coupling_size_MHz": 0.741, "highest_NQR_line_MHz": 0.15}, "Pd1": {"Vzz_1e21_V_per_m2": -5.92, "asymmetry": 0.55, "isotope": "105Pd", "quadrupole_coupling_size_MHz": 94.4, "highest_NQR_line_MHz": 26.9}, "Pd2": {"Vzz_1e21_V_per_m2": -4.72, "asymmetry": 0.71, "isotope": "105Pd", "quadrupole_coupling_size_MHz": 75.4, "highest_NQR_line_MHz": 20.9}, "In1": {"Vzz_1e21_V_per_m2": 10.1, "asymmetry": 0.45, "Vzz_axis": "along a", "isotope": "115In", "quadrupole_coupling_size_MHz": 189, "highest_NQR_line_MHz": 31.0}, "In2": {"Vzz_1e21_V_per_m2": -5.06, "asymmetry": 0.52, "Vzz_axis": "along c (along its bonds to Ca and In)", "isotope": "115In", "quadrupole_coupling_size_MHz": 94.4, "highest_NQR_line_MHz": 15.4}, "In3": {"Vzz_1e21_V_per_m2": 13.6, "asymmetry": 0.8, "Vzz_axis": "along c", "isotope": "115In", "quadrupole_coupling_size_MHz": 253, "highest_NQR_line_MHz": 40.0}, "In4": {"Vzz_1e21_V_per_m2": -12.2, "asymmetry": 0.83, "Vzz_axis": "along c", "isotope": "115In", "quadrupole_coupling_size_MHz": 227, "highest_NQR_line_MHz": 35.7}, "In5": {"Vzz_1e21_V_per_m2": 10.2, "asymmetry": 0.92, "Vzz_axis": "along a", "isotope": "115In", "quadrupole_coupling_size_MHz": 190, "highest_NQR_line_MHz": 29.4}}}, "ground_state": {"method": "r²SCAN", "program": "our DFT code", "energy_above_hull_meV_per_atom": 66, "magnetic_order": "none"}, "notes_on_the_results": {"notes": ["By Löwdin's projections, In3's p orbital along the axis of Vzz holds 0.65 electrons, and the two across it 0.79 each on average; In4's p orbital along the axis of Vzz holds 0.80 electrons, and the two across it 0.68 each on average; In5's p orbital along the axis of Vzz holds 0.58 electrons, and the two across it 0.74 each on average. These counts move charge from anions to cations, so they compare only between sites with like neighbours, and to about 0.03 electron. In our tests an imbalance of under 0.2 electron followed the gradient poorly.", "The gradient at Pd1 and Pd2 is what is left of large parts that cancel. In our repeats of gradients over 0.3 × 10²¹ V/m² that passed our other checks, our DFT code's and VASP's sizes differed by over a quarter at 3 of 36 sites of Pd and 12 of 55 of Pt.", "At Ca, Pd1 and Pd2, a coarser mesh of k-points may change the gradient by up to a quarter, or by 0.04 × 10²¹ V/m² where it is small.", "Where the asymmetry is near 1, Vzz's sign and axis say little."]}, "run_times": {"this_property": ["Our DFT code, r²SCAN single point with electric field gradients, 2 runs (13 atoms): 28 s (360 k-points) and 52 s (768 k-points) on 16 vCPUs (Intel Xeon).", "Our DFT code, r²SCAN single point (13 atoms, 360 k-points): 16 s on 16 vCPUs (AMD EPYC).", "Together these used 26 vCPU-minutes."]}}